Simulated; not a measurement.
{"formula": "SrGaIrO6", "space_group": "P312", "property": "band gap", "method": {"name": "HSE06, without phonons or spin–orbit coupling", "program": "dft", "known_error": "In our one test on a magnet of a 4d or 5d metal HSE06's gap was about 2 eV wider than the measured one, and in 44 magnetic insulators of 3d metals it missed by 0.7 eV on average."}, "notes": ["Whether the gap is direct is judged in the zone of the magnetic cell, which is twice as large as the crystal's primitive cell and folds its bands.", "HSE06 with spin–orbit coupling isn't set up here for magnets.", "Spin–orbit coupling, which is left out, may change this gap.", "An atomic sphere holds only a third to three quarters of a 4d or 5d ion's spin.", "The remaining notes are on the crystal's structure and ground state.", "Without a U, r²SCAN can turn an insulating oxide or halide with moments into a metal.", "The magnetic orders were compared without spin–orbit coupling, which is strong on Ir, and can change which is lowest.", "r²SCAN can give a metal moments that are too large, or that the real one lacks, and can choose the wrong order."], "caution": "Some of these results are doubtful; see the notes after them.", "values": {"band_gap_eV": 0.8, "gap_type": "indirect, but nearly direct", "least_direct_gap_eV": 0.82, "band_gap_with_spin_orbit_eV": null, "sizes_of_the_largest_moments_within_atomic_spheres_μB": {"Ir": 0.72, "O": 0.2}}, "structure": {"cell": {"a": 5.145, "c": 5.359}, "sites": [["Sr", "1a", 0, 0, 0], ["Ga", "1d", "1/3", "2/3", 0.5], ["Ir", "1f", "2/3", "1/3", 0.5], ["O", "6l", 0.3834, 0.0111, 0.699]], "relaxed_in": "r²SCAN", "starting_structure": "a calculated one from the Alexandria database"}, "ground_state": {"method": "r²SCAN", "program": "dft", "energy_above_hull_meV_per_atom": 76, "band_gap_eV": 0.0, "band_gap_with_spin_orbit_eV": 0.0, "magnetic_order": "antiferromagnetic", "kind_of_order_is_decided_in_this_method": false}, "notes_on_the_results": {"notes": ["HSE06 can hold up moments and open a false gap in a compound of a 4d or 5d metal that is really a metal, as many ruthenates and molybdates are.", "The structure was relaxed as a metal's, since r²SCAN leaves it no gap.", "The remaining notes are on the crystal's structure and ground state.", "The magnetic order is undecided, since the states that were compared may fill their orbitals differently.", "In its magnetic order, a distortion strains the crystal by up to 0.7% and shifts atoms by up to 0.02 Å, which is averaged out in the structure that is given.", "Spin–orbit coupling takes the ground state's density of states at the Fermi level from 0.40 to 0.29 per eV per atom."]}, "run_times": {"this_property": ["HSE06 single point with band energies, 5 runs (18 atoms, 75 k-points, spin-polarised): from 2.5 min (bands at 9 k-points) to 3.1 min (bands at 17 k-points) on 16 vCPUs (AMD EPYC), summing to 14 min.", "PBEsol+U single point, 4 runs (18 atoms, 12 k-points, spin-polarised): 9 to 16 s each on 4 vCPUs (AMD EPYC), summing to 52 s.", "PBEsol+U search for the lowest filling of the orbitals (18 atoms, 12 k-points, spin-polarised, light settings): 57 s on 4 vCPUs (AMD EPYC).", "Together these used 3.8 vCPU-hours."]}}